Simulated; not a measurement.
{"step": "AlCpCl2* → AlCpCl* + Cl*", "abbreviations": {"Cp": "cyclopentadienyl, C5H5"}, "face": "Al₃Ta(110)", "about": "Part of a network of reactions for the thermal atomic layer deposition of Al3Ta on itself. The slab was cut from the crystal at rev-vdW-DF2's lattice (a = 3.846, c = 8.550 Å), and is 8.1 Å thick, with its lowest 57% of atoms held and Al outermost. In rev-vdW-DF2 it had the lowest surface energy of 23 endings of 9 low-index faces that aren't polar, each in its smallest cell, at chemical potentials midway between those of the film's equilibria with its two neighbouring solids. In rev-vdW-DF2's tests of this slab with Cl, CO and an adatom, a finer k-mesh than the energies' moved an energy of adsorption by up to 0.01 eV (0.7%), a wider cell (where the site was the same) by 0.01 eV (0.6%), and more held layers by 0.04 eV (2.3%), where the percentages are of those energies' mean size.", "method": "Plane-wave PAW DFT in our DFT code. rev-vdW-DF2 made the structures and vibrations, from starts that learned potentials proposed, and r²SCAN+rVV10, optB88-vdW and RPBE are single points on those structures. optB88-vdW is close kin to rev-vdW-DF2, so their agreement shows little, and RPBE has no dispersion, so it binds large fragments too weakly. A star marks what is adsorbed. Each fragment is alone in its cell on a clean face, where a film that grows is crowded and rough. Energies are electronic, with no zero-point energy unless they say so. The slab is Al66Ta18, with its lowest 48 atoms held, in a cell of 1.40 nm² by 25 Å, with a dipole correction. Its k-mesh is 2×2 shifted for structures and 3×3 for energies, which are extrapolated from a Gaussian smearing of 0.2 eV. Each energy had a search for lower electronic states. rev-vdW-DF2's also tested for a magnet, and the other methods have spin only where it found one. Wavenumbers are with the slab held still, so by the reduced mass the stretch of a bond to one of its atoms is too low, by up to about half where that atom is much the lighter. Reactants and products are each at their lowest found, and apart, from runs that aren't among those timed here. Free molecules and solids were relaxed in rev-vdW-DF2 too, in cells and meshes of their own, and each method has one cutoff for them and the slab. Atoms count as bonded within 1.22 times the sum of their covalent radii plus 0.1 Å, and hollows of different stacking aren't told apart.", "search": "The learned potential PET-MAD began 18 scans and 40 guesses with the bonds half made, and refined the lowest, which it also tried at 24 other places. Another learned potential climbed from 32 copies of the lowest tops. DFT tried 3 of the lowest paths, and a lower one may exist. Moves between sites and conformers are taken to be faster than the step. One calculator jumped between all these structures, which is the likely cause of any warning on its trajectory's energy.", "known_errors": ["Against 15 barriers of small molecules on Ru, Rh, Ir and NiAl, derived from measurements (three are those of functionals that match molecular beams, one of them RPBE), the mean absolute error was 0.41 eV (46% of the mean size) in rev-vdW-DF2, 0.50 (55%) in r²SCAN+rVV10, 0.35 (39%) in optB88-vdW and 0.16 (18%) in RPBE. On average rev-vdW-DF2 put the 7 from the gas 0.56 eV (77%) too low, the 5 splittings on the surface 0.29 eV (31%) too low and the 3 recombinations 0.28 eV (22%) too high. In rev-vdW-DF2, 29 differences between them of over 0.2 eV (0.87 on average) were 58% off, and 86% had the right sign. So rev-vdW-DF2 missed our pass mark (0.2 eV and 25%, with differences under 50% off and 85% right in sign). RPBE met it. Trends between faces are barely tested. No measured case had a halogen, a precursor or a large ligand, or was on Mo or a silicide.", "In all 26 whole reactions that were checked against tabulated enthalpies (of metal halides, carbonyls and RuO₄), all four methods put the way from the gaseous precursor to the film too far uphill, by a mean 1.6 to 1.9 eV a molecule (47% to 57% of the mean size). Their spread doesn't show this error, and how it's shared among the steps is unknown.", "A random 162 steps were searched again on PET-MAD alone, about three times as hard and from another seed. In rev-vdW-DF2 its top was over 0.1 eV lower (about 14% of a typical barrier) in 24, and that much higher in 11. Only 10 of the lower ones were converged saddles that lead to the products, and those were at most 0.5 eV lower.", "As a test of the program alone, VASP made r²SCAN+rVV10 single points on the same structures for 1099 steps of smaller fragments without spin. Its barriers differed from our DFT code's by a mean 0.004 eV (0.6% of their mean size), and by at most 0.03."], "outcome": "The top is a saddle that was converged on DFT's forces, with a negative curvature along its mode. DFT relaxations from its two sides gave the structures before and after it. Those could stop at 0.05 eV/Å, so either may be a shelf and no true minimum.", "top_above_the_reactants_eV": {"rev-vdW-DF2": 0.46, "r²SCAN+rVV10": 0.52, "optB88-vdW": 0.45, "RPBE": 0.29, "range": "0.23 eV, 53% of their mean size (0.07 eV without RPBE)"}, "top_above_the_free_molecule_eV": {"rev-vdW-DF2": -2.0, "r²SCAN+rVV10": -1.94, "optB88-vdW": -2.0, "RPBE": -0.85, "range": "1.15 eV, 68% of their mean size (0.06 eV without RPBE)", "signs": "agree"}, "reaction_energy_eV": {"rev-vdW-DF2": 0.49, "r²SCAN+rVV10": 0.54, "optB88-vdW": 0.49, "RPBE": 0.33, "range": "0.21 eV, 45% of their mean size (0.05 eV without RPBE)", "signs": "agree"}, "rates": {"about": "By transition-state theory, at kT/h over the highest in free energy of the top and the two sides, with no tunnelling, diffusion or count of equivalent paths. Where two fragments meet, a constant is per site, and is to be multiplied by both coverages. The adsorbate's atoms vibrate harmonically on a rigid slab, with imaginary modes and those under 50 cm⁻¹ raised to that, which understates the entropy of what is loosely bound.", "°C": [200, 300, 400], "forward": {"rev-vdW-DF2_zero_point_change_to_the_top_eV": -0.02, "rev-vdW-DF2_prefactor_over_the_top_at_300_°C_per_s": "1.0e+13", "log10_rate_constant_per_s": {"rev-vdW-DF2": [8.3, 9.1, 9.7], "r²SCAN+rVV10": [7.6, 8.6, 9.3], "optB88-vdW": [8.4, 9.2, 9.8], "RPBE": [10.0, 10.6, 11.0], "range": [2.4, 2.0, 1.7], "range_without_RPBE": [0.8, 0.6, 0.5]}}, "backward": {"rev-vdW-DF2_zero_point_change_to_the_top_eV": 0.0, "rev-vdW-DF2_prefactor_over_the_top_at_300_°C_per_s": "2.3e+12", "log10_rate_constant_per_s": {"rev-vdW-DF2": [12.6, 12.6, 12.6], "r²SCAN+rVV10": [12.6, 12.6, 12.5], "optB88-vdW": [12.9, 12.8, 12.7], "RPBE": [12.8, 12.7, 12.7], "range": [0.3, 0.2, 0.2], "range_without_RPBE": [0.3, 0.2, 0.2]}}, "from_the_gas": {"about": "Of an ideal gas that is trapped at every collision, and then either leaves or takes this step, on 15 sites a nm².", "collisions_per_site_and_s_at_10_Pa": [6300.0, 5700.0, 5300.0], "log10_chance_per_collision": {"rev-vdW-DF2": [0.0, 0.0, 0.0], "r²SCAN+rVV10": [0.0, 0.0, 0.0], "optB88-vdW": [0.0, 0.0, 0.0], "RPBE": [0.0, 0.0, 0.0], "range": [0.0, 0.0, 0.0], "range_without_RPBE": [0.0, 0.0, 0.0]}}}, "in_rev-vdW-DF2": {"apart": {"AlCpCl2*": "Al to 4 Al and 1 Ta; Cl to 1 Al (×2)", "AlCpCl*": "Al to 4 Al and 1 Ta; Cl to 1 Al", "Cl*": "Cl to 2 Al"}, "along_the_path": {"before": {"eV_against_the_top_on_the_structures_mesh": -0.44, "parting_Al1–Cl12_Å": 2.37, "bonded": "Al to 4 Al and 1 Ta; Cl to 1 Al (×2)"}, "top": {"eV_against_the_top_on_the_structures_mesh": 0.0, "parting_Al1–Cl12_Å": 5.52, "bonded": "Al to 4 Al and 1 Ta; Cl to 1 Al (×2)"}, "after": {"eV_against_the_top_on_the_structures_mesh": -0.05, "parting_Al1–Cl12_Å": 5.81, "bonded": "Al to 4 Al and 1 Ta; Cl to 2 Al; Cl to 1 Al"}}, "at_the_top": {"bonds_to_the_slab_Å": {"Al1–Ta(s)": [2.62], "Al1–Al(s)": [2.84, 2.96, 2.99, 3.1], "Cl12–Al(s)": [2.25], "Cl13–Al(s)": [2.45]}, "own_bonds_Å": {"Al1–C2": 2.41, "C2–C4": 1.4, "C4–C6": 1.43, "C6–C8": 1.41, "Al1–C10": 2.12, "C2–C10": 1.45, "C8–C10": 1.44, "Al1–Cl13": 2.32}, "bader_charge_e": -1.3, "bader_charges_e": {"Al1": 1.13, "C2": -0.18, "C4": -0.1, "C6": -0.19, "C8": -0.11, "C10": -0.44, "Cl12": -0.84, "Cl13": -0.87}, "work_function_eV": {"clean": 4.01, "with_it": 4.04}, "d_band_centre_of_the_bonded_atoms_when_clean_eV": 0.47, "largest_move_of_a_slab_atom_Å": 0.18, "wavenumbers_cm-1": "37i 38 50 65 75 85 124 128 154 166 193 209 255 331 408 583 598 738 770 774 818 822 854 879 978 999 1049 1053 1099 1237 1322 1359 1400 1437 3094 3104 3117 3124 3131", "structure_Å": "Al1 0.00 0.00 1.42; C2 0.53 -1.53 3.22; H3 1.47 -1.12 3.57; C4 0.31 -2.83 2.74; H5 1.07 -3.61 2.64; C6 -1.08 -2.99 2.48; H7 -1.56 -3.93 2.19; C8 -1.73 -1.79 2.78; H9 -2.81 -1.60 2.75; C10 -0.75 -0.84 3.22; H11 -0.97 0.06 3.80; Cl12 -4.98 2.23 2.28; Cl13 1.20 1.69 2.46; Ta(s) -0.13 -0.12 -1.18; Al(s) 1.27 -2.29 -0.01; Al(s) -1.52 2.08 -0.05; Al(s) -1.55 -2.29 0.03; Al(s) 1.30 2.13 0.05; Al(s) -4.20 2.04 0.18"}}, "notes": ["No barrier was sought between the gas and its adsorbed state.", "In optB88-vdW, RPBE the top lies below the reactants or the products, so the barrier is only the rise to the higher of those."], "run_times": ["a search for a fragment's poses with the learned potential PET-MAD (97 atoms): 1,188 s on 16 vCPUs (Intel Xeon).", "a search for a step's saddles with the learned potential PET-MAD (97 atoms): 963 s on 16 vCPUs (Intel Xeon).", "rev-vdW-DF2 search for a saddle and its ends in our DFT code, with the learned potential PET-MAD choosing the steps, 2 runs (97 atoms): 1,138 to 1,216 s each on 16 vCPUs (AMD EPYC, Intel Xeon).", "rev-vdW-DF2 relaxation of a slab in our DFT code (84 atoms): 35 s on 16 vCPUs (AMD EPYC).", "rev-vdW-DF2 single point on a slab in our DFT code, with a search for lower electronic states, 3 runs (84 to 97 atoms): 18 to 424 s each on 16 vCPUs (AMD EPYC, Intel Xeon).", "r²SCAN+rVV10 single point on a slab in our DFT code, with a search for lower electronic states, 2 runs (84 to 97 atoms): 126 to 229 s each on 16 vCPUs (AMD EPYC, Intel Xeon).", "optB88-vdW single point on a slab in our DFT code, with a search for lower electronic states, 2 runs (84 to 97 atoms): 29 to 80 s each on 16 vCPUs (AMD EPYC, Intel Xeon).", "RPBE single point on a slab in our DFT code, with a search for lower electronic states, 2 runs (84 to 97 atoms): 28 to 76 s each on 16 vCPUs (AMD EPYC, Intel Xeon).", "searches for saddles and their ends with a learned potential, and not DFT (97 atoms): 7 s on one shared H100.", "rev-vdW-DF2 force constants of an adsorbate by finite differences in our DFT code, 3 runs (97 atoms): 543 to 1,006 s each on 16 vCPUs (AMD EPYC, Intel Xeon)."]}